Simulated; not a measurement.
{"formula": "AgAlGeS4", "space_group": "I-4", "property": "refractive index and optical absorption", "method": {"name": "r²SCAN by independent particles, moved to HSE06's gap, without excitons, local fields, phonons or spin–orbit coupling", "program": "dft", "known_error": "In our tests on 54 crystals with direct gaps over 1.2 eV, it missed the refractive index measured below the gap by 3% on average, while Abbe numbers were about a quarter too high, and absorption near the edge was often only half the measured."}, "notes": ["The onsets share the error of HSE06's gap. In our tests on 80 compounds of Cu or Ag, HSE06 missed the measured gap by 0.35 eV on average, and was usually too narrow.", "Coordinates of k are in the reciprocal axes of the conventional cell.", "The remaining notes are on the crystal's structure and ground state.", "r²SCAN puts Cu's and Ag's filled d levels too high, so such a compound's gap is typically 0.6 to 1.1 eV too narrow, and can close."], "structure": {"cell": {"a": 5.74, "c": 9.655}, "sites": [["Ag", "2a", 0, 0, 0], ["Al", "2b", 0, 0, 0.5], ["Ge", "2c", 0, 0.5, 0.25], ["S", "8g", 0.2149, 0.2435, 0.3668]], "relaxed_in": "r²SCAN", "starting_structure": "a calculated one from the Alexandria database"}, "values": {"refractive_index_at_long_wavelengths": 2.28, "electronic_permittivity": 5.2, "refractive_index_at_589_nm": 2.38, "refractive_index_at_589_nm_by_polarisation": {"across c": 2.4, "along c": 2.34}, "birefringence_at_long_wavelengths": 0.052, "birefringence_at_589_nm": 0.051, "abbe_number": 17, "onset_of_direct_absorption_at_1_per_μm_eV": 3.61, "onset_above_band_gap_eV": 0.25, "onset_of_direct_absorption_at_10_per_μm_eV": 3.97, "direct_absorption_at_589_nm_per_μm": 0, "efficiency_of_an_ideal_solar_cell_0.5_μm_thick_by_direct_absorption_percent": 0.8}, "ground_state": {"method": "r²SCAN", "program": "dft", "energy_above_hull_meV_per_atom": 8, "magnetic_order": "none"}, "notes_on_the_results": {"notes": ["Every transition is moved up by 0.84 eV, which makes the least direct gap 3.60 eV, as in HSE06. The band gap in HSE06 is 3.36 eV, and without phonons nothing is absorbed between the two.", "The transition across r²SCAN's least direct gap, at a point near k = (0.05, 0.25, 1), is weak: its Kane energy 2|p|²/m is 0.04 eV, as a mean over polarisations (0.04 across c and 0.03 along c). The first transition at that point whose mean Kane energy is 1 eV or more lies 1.51 eV higher.", "The polarisations' onsets lie close together: their spread, from where one reaches 1 per μm to where all do, is 0.04 eV.", "Up to 11 eV, the mean ε₂, smoothed, has peaks of 8.6 at 6.4 eV and 7.9 at 8.4 eV."]}, "run_times": {"this_property": ["HSE06 single point with band energies (7 atoms, 4×4×4 k-mesh, bands at 3 k-points): 34 s on 16 vCPUs (AMD EPYC).", "r²SCAN single point with independent-particle optics, 2 runs (7 atoms, 5×5×5 k-mesh): 10 s (1 k-point for the optics, 15 empty bands) and 77 s (31 empty bands) on 4 vCPUs (AMD EPYC).", "Together these used 15 vCPU-minutes."]}}